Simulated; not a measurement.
{"formula": "Hf2ZrC3", "space_group": "Pnma", "property": "plasma frequency and Fermi velocity", "method": {"name": "r²SCAN", "program": "The DFT code and BoltzTraP2 26.3.1", "known_error": "In our tests on 28 metals, its plasma frequencies missed the measured ones by 13% in the median and were mostly too high, most of all in the magnets Fe and FeSn, at 1.7 and 2.6 times the measured."}, "notes": ["BoltzTraP2 interpolated the bands from 15120 irreducible k-points. The sums over the Fermi surface are at 300 K, without spin–orbit coupling. The plasma frequency is Drude's, unscreened. All electrons are taken to have one mean free path λ, which isn't calculated. Correlations that make electrons heavier are left out."], "structure": {"cell": {"a": 6.596, "b": 4.665, "c": 9.894}, "sites": [["Hf", "4c", 0.1246, 0.25, 0.0834], ["Hf", "4c", 0.125, 0.25, 0.7499], ["Zr", "4c", 0.1254, 0.25, 0.4168], ["C", "4c", 0.3732, 0.25, 0.9158], ["C", "4c", 0.375, 0.25, 0.2498], ["C", "4c", 0.3768, 0.25, 0.5844]], "relaxed_in": "r²SCAN", "starting_structure": "a calculated one from the Alexandria database"}, "values": {"plasma_frequency_eV": 3.33, "rms_fermi_velocity_1e5_m_per_s": 6.65, "resistivity_times_mean_free_path_1e-16_ohm_m2": 31.3, "lowest_plasma_frequency_eV": 3.29, "highest_plasma_frequency_eV": 3.37, "resistivity_times_mean_free_path_along_best_axis_1e-16_ohm_m2": 30.9, "resistivity_times_mean_free_path_along_worst_axis_1e-16_ohm_m2": 32.1}, "ground_state": {"method": "r²SCAN", "program": "dft", "energy_above_hull_meV_per_atom": 4, "magnetic_order": "none"}, "notes_on_the_results": {"notes": ["The plasma frequency is 3.37 eV along a, 3.34 along c and 3.29 along b, with a root mean square of 3.33. On their own k-mesh, these sums have 0.12 states per eV and atom at the Fermi level.", "The resistivity times λ is 30.9 × 10⁻¹⁶ Ω m² along a, 31.0 along c and 32.1 along b, with a harmonic mean of 31.3."]}, "run_times": {"this_property": ["r²SCAN single point with band energies, 34 runs (24 atoms, 140 k-points): from 16 s (bands at 54 k-points) to 2.0 min (bands at 1,008 k-points) on 16 vCPUs (AMD EPYC), summing to 45 min.", "BoltzTraP2, band interpolation and Boltzmann transport, 5 runs (24 atoms): from 5 s (10 bands, 320 irreducible k-points) to 32 s (10 bands, 2,058 irreducible k-points) on 4 vCPUs (AMD EPYC), summing to 61 s.", "BoltzTraP2, band interpolation and Boltzmann transport, 2 runs (24 atoms, 10 bands): 1.8 min (5,660 irreducible k-points) and 16 min (15,120 irreducible k-points) on 32 vCPUs (Intel Xeon).", "Together these used 22 vCPU-hours."]}}